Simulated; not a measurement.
{"formula": "InICl2", "space_group": "P-1", "property": "effective masses", "method": {"name": "r²SCAN+rVV10 without spin–orbit coupling or phonons, as the bare bands' conductivity masses, averaged over each edge's carriers at 300 K", "program": "The DFT code and BoltzTraP2 26.3.1", "known_error": "In our tests against HSE06 with spin–orbit coupling, r²SCAN's mean masses were 8% off for the electrons of 12 semiconductors and 13% off for the holes of nine, which were mostly too light."}, "notes": ["A carrier's mass is the harmonic mean over directions.", "The distance to the next band is the least at one k-point, among the states within 0.1 eV of the edge.", "Spin–orbit coupling on its heavy atoms can change the masses markedly.", "Coordinates of k are in the reciprocal axes of the conventional cell.", "The remaining notes are on the crystal's structure and ground state.", "The gap of a halide in r²SCAN+rVV10 is typically 25 to 35% too narrow, by our tests.", "With spin–orbit coupling a gap in r²SCAN+rVV10 is usually too narrow, so it needn't be nearer the real one than the gap without."], "caution": "Some of these results are doubtful; see the notes after them.", "structure": {"cell": {"a": 6.438, "b": 6.844, "c": 7.553, "alpha": 62.76, "beta": 65.23, "gamma": 62.14}, "sites": [["In", "2i", 0.1676, 0.1652, -0.0004], ["I", "2i", 0.2507, 0.5984, 0.7362], ["Cl", "2i", 0.0703, 0.7871, 0.2242], ["Cl", "2i", 0.4427, 0.0539, 0.2199]], "relaxed_in": "r²SCAN+rVV10", "starting_structure": "a calculated one from the Open Quantum Materials Database"}, "values": {"electron_mass_mₑ": 1.8, "electron_masses_by_direction_mₑ": {"at 11° from the normal to the bc plane": 0.85, "at 10° from c": 2.7, "at 14° from the normal to the ac plane": 8.1}, "electron_mass_within_layers_mₑ": 1.7, "electron_density_of_states_mass_mₑ": 3.5, "effective_density_of_conduction_states_at_300_K_per_cm3": 1.6e+20, "conduction_bottom_at": "zone-boundary point k = (0.5, 0, 0)", "distance_to_the_next_conduction_band_eV": 0.49, "hole_mass_mₑ": 2.2, "hole_masses_by_direction_mₑ": {"at 15° from the normal to the ab plane": 1.1, "at 11° from b": 4.0, "at 21° from a": 5.5}, "hole_mass_within_layers_mₑ": 4.2, "hole_density_of_states_mass_mₑ": 4.9, "effective_density_of_valence_states_at_300_K_per_cm3": 2.7e+20, "valence_top_at": "near k = (0.13, 0.15, 0.11)", "distance_to_the_next_valence_band_eV": 0.01}, "ground_state": {"method": "r²SCAN+rVV10", "program": "dft", "energy_above_hull_meV_per_atom": 9, "magnetic_order": "none"}, "notes_on_the_results": {"notes": ["HSE06 puts the valence top at Γ, so the holes' masses may differ from these."]}, "run_times": {"this_property": ["r²SCAN+rVV10 single point with band energies, 5 runs (8 atoms, 48 k-points): from 10 s (bands at 122 k-points) to 28 s (bands at 320 k-points) on 16 vCPUs (Intel Xeon), summing to 84 s.", "r²SCAN+rVV10 single point with band energies (8 atoms, 48 k-points, bands at 2 k-points): 11 s on 4 vCPUs (Intel Xeon).", "BoltzTraP2, band interpolation and Boltzmann transport (8 atoms, 5 bands, 629 irreducible k-points): 10 s on 4 vCPUs (AMD EPYC).", "Together these used 24 vCPU-minutes."]}}